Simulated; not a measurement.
{"material": "amorphous Hf₅₁Sr₃₃La₁₆ oxide", "family": "amorphous high-κ oxides", "design": {"base": "Hf", "second": "Sr", "second_percent": 33, "third": "La", "third_percent": 16, "fourth": null, "fourth_percent": 0, "nitrogen": 0}, "nominal_atomic_percent": {"Hf": 19.69, "La": 6.18, "O": 61.39, "Sr": 12.74}, "method": "One cell of this glass, which learned potentials quenched from the melt and DFT then relaxed. One cell's values scatter about the glass's. Springs kept the hot anions from pairing. So fast a quench leaves more disorder than a real glass has, and the composition may really crystallise or unmix. VASP then calculated the cells in r²SCAN+rVV10 at one k-point, without spin. A cell counts as relaxed if no force is over 0.15 eV/Å. A learned potential proposes how the ions follow a strain or a field, and directions in which it slides are pinned. That can leave one cell's modulus a fifth too high. The moduli are Voigt's averages, an upper bound. Neighbours are counted within 1.32 times the cation's usual distance to its three nearest anions, and their means are over the cations. The mean bond length averages each kind of bond's median. The formation energy is from the elements' crystals and molecules, whose runs had their own cutoff and k-meshes, with no correction. The electrons' responses are plain r²SCAN's. The spectrum is of independent electrons on a finer mesh, with the empty bands raised by HSE06's shift. Tauc's line is fitted where α is 30,000 to 200,000 per cm, and no gap is given where it ends well below the cells' lowest transitions. The index is at 633 nm, from ε∞ in a finite field, with that spectrum's dispersion.", "check_against_measurements": {"summary": "Against measurements on dense films and bulk glasses of oxides and oxynitrides, this method's mean error, and its root-mean-square error in a change, were: density 1% low and 5% (45 cases); Young's modulus 18% low and 21% (29 cases); index 1% high and 3% (34 cases); dielectric constant κ 3% low and 37% (76 cases); Tauc gap 13% low and 23% (31 cases, and 1 with no value). Over amorphous materials of all sorts, they were 1% high and 2% for 50 bond lengths, and 1% high and 13% for 53 coordination numbers. No formation energy or thermal conductivity was compared.", "properties": {"density": {"bar": "met", "least_change_taken_as_resolved": "12%"}, "Young's modulus": {"bar": "missed, with an error in a change of 21% (23% among films), against a bar of 11% and 64% for predicting no change", "least_change_taken_as_resolved": "26%"}, "refractive index": {"bar": "missed, with an error in a change of 4.1% among films, against a bar of 3.5% and 19% for predicting no change", "least_change_taken_as_resolved": "7%"}, "dielectric constant κ": {"bar": "missed, with an error in a change of 37% (45% among films), against a bar of 15% and 90% for predicting no change", "least_change_taken_as_resolved": "57%"}, "Tauc gap": {"bar": "missed, with an error in a change of 23%, against a bar of 9% and 39% for predicting no change", "least_change_taken_as_resolved": "26%"}, "mean bond length": {"bar": "missed, with an error in a change of 2.7% among films, against a bar of 2% and 22% for predicting no change", "least_change_taken_as_resolved": "4%"}, "mean coordination number": {"bar": "missed, with an error in a change of 13% (15% among films), against a bar of 10% and 69% for predicting no change", "least_change_taken_as_resolved": "17%"}}}, "atoms_in_the_cell": {"Hf": 20, "La": 6, "O": 62, "Sr": 13}, "density_g_per_cm3": 6.899, "youngs_modulus_gpa": 77.473, "mean_coordination": 5.974, "mean_bond_length_angstrom": 2.288, "formation_energy_ev_per_atom": -3.592, "static_dielectric_constant": 16.693, "refractive_index": 1.933, "tauc_gap_ev": 5.537, "bulk_modulus_gpa": 79.523, "shear_modulus_gpa": 28.959, "electronic_dielectric_constant": 3.635, "hse06_gap_between_levels_at_gamma_ev": 5.082, "failures": [], "structure_from_the_learned_potential": {"cubic_cell_side_angstrom": 11.647, "positions_angstrom": {"Hf": [[2.309, 1.199, 7.837], [0.72, 2.427, 1.732], [9.631, 4.056, 8.864], [4.804, 7.328, 1.959], [8.201, 10.686, 0.487], [7.505, 3.037, 6.602], [9.513, 2.379, 3.238], [1.592, 3.53, 4.358], [2.37, 8.637, 4.072], [11.323, 7.157, 9.741], [10.905, 10.883, 2.576], [6.719, 1.169, 2.082], [3.808, 6.361, 10.648], [1.005, 4.089, 10.119], [11.02, 5.936, 4.013], [5.648, 10.219, 3.807], [4.737, 5.605, 5.05], [8.305, 9.486, 9.114], [5.191, 11.49, 7.322], [5.319, 9.339, 10.087]], "La": [[11.318, 9.701, 6.533], [7.381, 1.372, 9.496], [9.748, 4.897, 0.888], [1.099, 7.208, 1.32], [4.424, 3.855, 8.453], [11.012, 2.354, 6.409]], "O": [[7.434, 0.898, 0.159], [0.375, 0.356, 6.895], [4.06, 7.829, 9.351], [1.585, 0.154, 9.319], [6.459, 6.478, 5.53], [3.976, 10.213, 11.121], [8.656, 4.645, 10.389], [9.738, 4.435, 3.454], [6.803, 1.109, 6.948], [11.476, 2.033, 3.936], [4.341, 10.027, 8.308], [9.466, 7.817, 9.663], [5.102, 4.963, 10.387], [0.415, 0.428, 1.297], [9.166, 2.171, 8.12], [6.041, 3.734, 5.43], [2.291, 2.005, 3.01], [9.724, 7.136, 4.837], [0.297, 4.681, 5.446], [8.932, 2.146, 5.246], [6.769, 10.677, 1.957], [5.233, 7.614, 0.018], [7.644, 2.876, 2.562], [1.087, 7.108, 3.945], [11.015, 2.947, 9.89], [3.95, 5.541, 6.902], [9.769, 9.742, 1.416], [6.406, 0.476, 4.012], [1.025, 9.896, 2.872], [3.827, 7.428, 4.788], [0.76, 8.306, 10.95], [3.156, 8.403, 2.132], [9.162, 11.046, 10.272], [1.814, 2.358, 5.99], [7.275, 9.286, 11.09], [11.277, 5.288, 8.64], [0.866, 4.356, 2.616], [10.524, 10.681, 4.531], [4.888, 1.706, 1.932], [1.786, 9.482, 5.752], [0.036, 5.651, 11.223], [3.426, 4.165, 4.307], [5.96, 10.132, 5.806], [1.683, 3.071, 0.093], [10.423, 2.695, 1.387], [8.858, 4.57, 7.02], [0.483, 8.007, 8.124], [7.917, 6.166, 1.395], [6.098, 8.391, 3.066], [1.983, 3.043, 8.619], [5.133, 5.599, 2.902], [6.848, 8.126, 8.676], [3.547, 0.356, 6.291], [10.661, 6.702, 2.156], [9.055, 9.688, 7.289], [9.155, 0.488, 2.513], [6.688, 3.378, 8.406], [2.336, 5.545, 9.533], [3.744, 10.535, 3.682], [6.629, 10.861, 9.014], [3.166, 6.072, 0.87], [4.334, 1.426, 8.467]], "Sr": [[11.271, 0.648, 10.523], [4.531, 1.931, 4.532], [1.558, 6.032, 7.102], [2.203, 9.528, 9.391], [2.932, 11.072, 1.41], [7.237, 6.554, 10.726], [4.977, 8.058, 6.994], [8.264, 11.401, 5.523], [7.411, 5.071, 3.561], [8.607, 8.013, 2.69], [1.685, 0.138, 4.709], [8.378, 6.966, 6.807], [3.778, 3.848, 1.671]]}}, "structure_relaxed_by_dft": {"cubic_cell_side_angstrom": 11.629, "positions_angstrom": {"Hf": [[2.325, 1.205, 7.797], [0.717, 2.435, 1.721], [9.605, 4.056, 8.858], [4.791, 7.304, 1.954], [8.213, 10.679, 0.488], [7.504, 3.024, 6.602], [9.499, 2.37, 3.227], [1.599, 3.517, 4.345], [2.388, 8.63, 4.078], [11.298, 7.146, 9.734], [10.888, 10.854, 2.544], [6.716, 1.161, 2.083], [3.799, 6.355, 10.643], [0.995, 4.083, 10.093], [11.017, 5.922, 4.017], [5.649, 10.199, 3.795], [4.748, 5.581, 5.038], [8.282, 9.479, 9.112], [5.192, 11.452, 7.302], [5.301, 9.32, 10.074]], "La": [[11.283, 9.655, 6.48], [7.325, 1.368, 9.491], [9.73, 4.907, 0.904], [1.103, 7.209, 1.331], [4.41, 3.863, 8.447], [10.995, 2.382, 6.404]], "O": [[7.396, 0.897, 0.158], [0.326, 0.365, 6.834], [4.028, 7.817, 9.333], [1.56, 0.146, 9.25], [6.466, 6.473, 5.532], [3.961, 10.22, 11.095], [8.648, 4.679, 10.381], [9.73, 4.416, 3.454], [6.782, 1.112, 6.927], [11.463, 2.02, 3.915], [4.331, 10.003, 8.295], [9.446, 7.817, 9.66], [5.095, 4.955, 10.394], [0.423, 0.436, 1.278], [9.127, 2.172, 8.108], [6.026, 3.733, 5.434], [2.293, 2.01, 2.991], [9.718, 7.116, 4.858], [0.301, 4.655, 5.452], [8.916, 2.137, 5.236], [6.802, 10.639, 1.984], [5.22, 7.619, 0.01], [7.62, 2.873, 2.588], [1.081, 7.11, 3.98], [10.983, 2.944, 9.872], [3.948, 5.529, 6.892], [9.786, 9.705, 1.372], [6.4, 0.474, 4.009], [1.026, 9.889, 2.894], [3.829, 7.403, 4.781], [0.776, 8.288, 10.926], [3.149, 8.392, 2.135], [9.142, 11.034, 10.251], [1.855, 2.343, 5.969], [7.256, 9.293, 11.079], [11.262, 5.276, 8.634], [0.852, 4.365, 2.619], [10.407, 10.547, 4.466], [4.867, 1.661, 1.914], [1.809, 9.47, 5.767], [0.039, 5.648, 11.212], [3.433, 4.155, 4.294], [5.964, 10.103, 5.797], [1.68, 3.075, 0.083], [10.403, 2.706, 1.373], [8.862, 4.558, 6.998], [0.452, 7.987, 8.101], [7.902, 6.195, 1.427], [6.077, 8.369, 3.062], [1.957, 3.039, 8.589], [5.144, 5.578, 2.902], [6.819, 8.113, 8.684], [3.549, 0.332, 6.267], [10.647, 6.707, 2.176], [9.028, 9.665, 7.28], [9.151, 0.487, 2.452], [6.679, 3.393, 8.402], [2.345, 5.524, 9.517], [3.74, 10.511, 3.684], [6.607, 10.848, 8.988], [3.175, 6.063, 0.891], [4.328, 1.426, 8.439]], "Sr": [[11.252, 0.654, 10.489], [4.535, 1.926, 4.552], [1.567, 6.032, 7.084], [2.189, 9.513, 9.341], [2.954, 11.118, 1.399], [7.23, 6.563, 10.728], [4.963, 8.029, 6.99], [8.253, 11.364, 5.522], [7.422, 5.08, 3.582], [8.611, 8.049, 2.741], [1.68, 0.127, 4.695], [8.372, 6.963, 6.824], [3.793, 3.835, 1.674]]}}, "run_times": ["melt and quench on the learned potential PET-MAD-S 1.6 (with VASP's single points, to correct its pressure), 6 runs (96 to 101 atoms): 7,410 to 14,686 s each on 4 vCPUs (AMD EPYC).", "r²SCAN+rVV10 relaxation in VASP, 6 runs (96 to 101 atoms): 709 to 7,713 s each on 16 vCPUs (AMD EPYC).", "r²SCAN response to a field in VASP, 4 runs (96 to 101 atoms): 2,326 to 5,450 s each on 16 vCPUs (AMD EPYC).", "r²SCAN+rVV10 force constants in VASP, 4 runs (96 to 101 atoms): 725 to 1,632 s each on 16 vCPUs (AMD EPYC).", "r²SCAN+rVV10 elastic constants in VASP, 5 runs (96 to 101 atoms): 1,540 to 2,509 s each on 16 vCPUs (AMD EPYC, Intel Xeon).", "HSE06 levels in VASP, 4 runs (96 to 101 atoms): 330 to 546 s each on 16 vCPUs (AMD EPYC, Intel Xeon).", "r²SCAN optical spectrum in VASP, 4 runs (96 to 101 atoms): 794 to 1,501 s each on 16 vCPUs (AMD EPYC, Intel Xeon).", "r²SCAN+rVV10 elastic constants in VASP, with no result: 2,000 s on 16 vCPUs (AMD EPYC)."]}